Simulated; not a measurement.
{"material": "amorphous Si₅₃Mg₄₇ oxynitride with 41% N", "nominal_atomic_percent": {"Mg": 20.71, "N": 22.94, "O": 33.01, "Si": 23.35}, "how_its_cells_were_made": "The learned potential PET-MAD-S 1.6 cooled 6 melts of about 101 atoms (starting temperature 3500 to 4100 K) at 77 to 90 K/ps, with its pressure corrected to DFT's, to 45% of their starting temperature, and then to 300 K in a few ps. VASP, in r²SCAN+rVV10 without spin, then relaxed each glass's atoms and volume at 0 K. Springs kept the hot anions from pairing. So fast a quench leaves more disorder than a real glass has, and the composition may really crystallise or unmix.", "cell": "Number 6 of 6. One cell's values scatter about the glass's.", "atoms_in_the_cell": {"Mg": 20, "N": 22, "O": 33, "Si": 23}, "structure": {"method": "A learned potential's quench, last relaxed in r²SCAN+rVV10 by our DFT code.", "cubic_cell_side_angstrom": 10.478, "positions_angstrom": {"Mg": [[7.69, 5.34, 4.02], [7.44, 4.15, 6.79], [9.96, 0.22, 9.16], [8.39, 7.58, 9.78], [6.11, 2.87, 9.27], [7.96, 0.22, 2.86], [6.52, 3.39, 1.76], [4.99, 8.92, 7.51], [2.23, 8.18, 9.71], [4.31, 6.72, 5.8], [3.82, 2.12, 1.35], [3.76, 3.31, 4.06], [3.55, 0.05, 5.25], [0.8, 6.37, 4.2], [9.9, 6.1, 1.49], [0.93, 5.51, 9.53], [6.9, 0.01, 10.45], [6.78, 1.32, 5.7], [10.04, 10.27, 5.22], [3.58, 8.66, 2.63]], "N": [[6.69, 9.9, 6.76], [6.3, 0.04, 4.16], [0.93, 5.09, 2.51], [10.3, 7.4, 5.8], [9.34, 5.77, 10.06], [0.18, 2.75, 1.01], [2.63, 1.15, 10.44], [10.36, 2.99, 3.86], [2.28, 3.95, 10.18], [7.89, 8.04, 1.68], [3.67, 0.17, 3.14], [4.6, 8.7, 5.46], [0.47, 2.02, 8.93], [8.18, 2.33, 2.38], [3.66, 5.28, 1.75], [1.46, 0.77, 4.79], [2.31, 6.22, 6.1], [6.79, 4.89, 8.75], [2.33, 2.53, 2.7], [6.54, 5.44, 2.2], [7.55, 7.98, 4.77], [2.16, 3.51, 5.35]], "O": [[4.72, 5.38, 4.29], [9.46, 10.13, 7.22], [4.24, 5.74, 9.62], [8.16, 5.67, 5.9], [6.37, 7.1, 10.25], [3.58, 9.64, 8.64], [7.95, 3.3, 10.46], [9.4, 9.39, 3.47], [4.48, 1.92, 5.47], [1.06, 4.44, 7.68], [9.29, 6.57, 3.35], [5.16, 7.45, 2.31], [1.15, 7.22, 8.38], [7.96, 9.43, 9.22], [1.19, 0.09, 2.09], [5.37, 0.96, 9.58], [4.95, 3.44, 0.31], [10.35, 2.42, 6.36], [9.01, 3.8, 8.09], [3.92, 4.19, 7.1], [6.1, 0.24, 1.65], [6.09, 2.66, 7.26], [3.59, 1.74, 7.93], [1.55, 6.71, 0.53], [3.01, 9.08, 0.81], [0.8, 9.59, 10.08], [8.24, 7.75, 7.5], [5.18, 2.35, 2.84], [7.61, 3.44, 4.79], [8.63, 1.12, 4.78], [8.72, 0.85, 0.2], [5.31, 7.01, 7.69], [2.29, 7.24, 3.08]], "Si": [[2.36, 4.57, 6.56], [2.14, 6.1, 1.92], [1.86, 10.19, 0.66], [4.94, 5.81, 2.75], [2.1, 0.9, 3.19], [1.04, 7.01, 6.83], [3.81, 0.68, 9.17], [4.47, 2.64, 6.91], [6.23, 9.18, 5.2], [9.02, 2.27, 0.92], [0.85, 3.4, 2.49], [8.59, 7.19, 5.99], [1.41, 2.51, 10.22], [0.94, 2.41, 5.11], [8.05, 9.41, 7.59], [5.69, 6.14, 8.99], [8.33, 4.61, 9.43], [5.3, 0.67, 2.99], [8.74, 2.53, 3.98], [8.53, 8.05, 3.28], [0.02, 3.1, 7.8], [3.75, 4.57, 0.16], [6.58, 7.04, 1.45]]}}, "density": {"method": "The volume that VASP's r²SCAN+rVV10 gave after the learned potential's quench.", "known_error": "It was 4% from the measured density (root mean square) in 45 oxide glasses and dense films.", "g_per_cm3": 2.84}, "thermal_conductivity": {"method": "Calculated by the harmonic theory of Allen and Feldman, in r²SCAN+rVV10 without spin, by our plane-wave PAW DFT code. That relaxed the cell's atoms again at its volume, to 0.003 eV/Å, and found its force constants by perturbation theory, at 500 eV and Γ. They were interpolated to 4×4×4 wavevectors, with the long-ranged forces of the Born charges. A mode's diffusivity sums its couplings to the others by the heat flux, and we gave that sum's delta function a Gaussian's standard deviation of 1.5 meV, which is four spacings of the lower half of the modes. The modes have Bose–Einstein statistics, and the structure is frozen at every temperature. Anharmonicity, the long free paths of sound waves, any electrons' heat and a film's interfaces are left out.", "known_error": "It usually reads low, and it failed its check on films. For about 55 bulk oxide glasses at room temperature, it gave a median 0.8 of the measured value, and 0.65 to 1.1 for eight in ten. About a quarter of those were measured as diffusivities, which we multiplied by our own heat capacities. For 19 oxide and nitride films the median was 0.8 too, but that range was 0.5 to 1.6, and it predicted the changes between one laboratory's films no better than assuming none. In–Zn and In–Ga–Zn oxides read 0.45 to 0.75, and no oxide of Hf or Zr could be checked. Other temperatures are nearly unchecked, and the cold values can be much lower still, as Si₃N₄'s was at 100 K.", "at_300_k_w_per_m_k": 1.12, "along_x_y_and_z_at_300_k_w_per_m_k": [1.06, 1.01, 1.3], "by_temperature_w_per_m_k": {"100 K": 0.495, "150 K": 0.743, "200 K": 0.916, "250 K": 1.04, "300 K": 1.12, "400 K": 1.24, "500 K": 1.3, "600 K": 1.34}}, "dielectric_response": {"method": "Perturbation theory in r²SCAN+rVV10 by our DFT code, on a shifted 2×2×2 mesh, with the ions' part from the harmonic modes at Γ. One soft mode can dominate that part in a cell.", "known_error": "These weren't themselves checked against measurements. In 356 oxide cells both constants were a median 2% above those of a method in VASP, whose static constant erred by about 25% against measured oxides. That one was 1.6 to 1.8 times too high for five of nine films with much La or Zr, and only 0.4 to 0.6 of the four highest measured constants, those of Nb₂O₅, SrTa₂O₆, LaLuO₃ and a bismuth borate.", "electronic_dielectric_constant": 3.11, "static_dielectric_constant": 8.79, "mean_born_charges_e": {"Mg": 2.05, "N": -2.19, "O": -1.85, "Si": 2.97}}, "run_times": ["r²SCAN+rVV10 relaxation, perturbation theory with a field and Allen–Feldman sums in our DFT code (98 atoms): 412 s on 16 vCPUs (AMD EPYC)."]}